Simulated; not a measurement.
{"formula": "Sc3GaAl2", "space_group": "P4/mmm", "property": "orbital make-up of the electronic states", "method": {"name": "r²SCAN, with Löwdin's projections of the states", "program": "our DFT code", "known_error": "In our tests on 61 crystals, our DFT code and VASP agreed within 0.05 eV on a centre and 1 point on a share nine times in ten, but another choice of orbitals often changes a share by 10 to 60% of itself, and typically moves a centre by 0.1 eV, or by 0.3 for an early metal's d and 0.7 for a metal's p."}, "notes": ["Our DFT code projects the states on free atoms' orbitals, made orthogonal by Löwdin's method, and our own script averages over energy, so counts and shares are approximate.", "A shell's centre is the mean energy of the middle 80% of its filled states, over all its element's atoms, and its marks are the means around their 10% and 90% points. Its count includes its share of the bonds, so a formally empty shell has one too.", "Energies are from the Fermi level, and states are counted down to −17 eV. A shell may have gaps between its marks, so its centre is a mean and needn't be a level. Weight in a distant band can pull a mark far out, and the centre too.", "Densities of states are of both spins, and are converged to about 5%, except beside narrow peaks and in dips. Those at the Fermi level are averaged over about 0.1 eV, so beside a steep edge they take in its tail.", "The rest of the states lies in shells that aren't named, such as most elements' outer s, or in no orbital, as between the atoms. Most metals' empty p shells aren't projected on, so their neighbours' counts and shares take in part of that weight.", "The d shell of Sc is wide enough to take in part of the neighbours' states, so its weight in the filled states and at the Fermi level can be too high."], "values": {"filled_shells": {"Sc 3d": {"electrons_per_atom": 2.0, "centre_eV": -1.95, "lower_mark_eV": -5.2, "upper_mark_eV": -0.4}, "Ga 4s": {"electrons_per_atom": 1.2, "centre_eV": -6.87, "lower_mark_eV": -8.6, "upper_mark_eV": -4.0}, "Ga 4p": {"electrons_per_atom": 2.4, "centre_eV": -2.77, "lower_mark_eV": -6.2, "upper_mark_eV": -1.0}, "Al 3p": {"electrons_per_atom": 2.4, "centre_eV": -2.79, "lower_mark_eV": -6.0, "upper_mark_eV": -1.1}}, "states_at_the_fermi_level_per_eV_per_atom": 0.38, "mean_states_per_eV_per_atom_in_ranges_from_the_fermi_level": {"−1.5 to 0 eV": 0.46, "−0.3 to 0 eV": 0.37, "0 to 0.3 eV": 0.47, "0 to 1.5 eV": 1.1}, "shares_at_the_fermi_level_percent": {"Sc 3d": 73, "Al 3p": 9, "Ga 4p": 5, "Ga 4s": 1, "the rest": 12}, "states_at_the_fermi_level_per_eV_per_atom_of_its_element": {"Sc 3d": 0.56, "Ga 4s": 0.03, "Ga 4p": 0.12, "Al 3p": 0.097}}, "structure": {"cell": {"a": 3.357, "c": 10.093}, "sites": [["Sc", "1a", 0, 0, 0], ["Sc", "2g", 0, 0, 0.3371], ["Ga", "1d", 0.5, 0.5, 0.5], ["Al", "2h", 0.5, 0.5, 0.1671]], "relaxed_in": "r²SCAN", "starting_structure": "a calculated one from the Alexandria database"}, "ground_state": {"method": "r²SCAN", "program": "our DFT code", "energy_above_hull_meV_per_atom": 39, "magnetic_order": "none"}, "notes_on_the_results": {"notes": ["Within 1.5 eV of the Fermi level the density of states, per eV and atom and averaged over about 0.1 eV, is highest (1.49) at +0.85 eV. Within 1.5 eV of the Fermi level it is lowest (0.36) at −0.10 eV."]}, "run_times": {"this_property": ["Our DFT code, r²SCAN single point with density of states (6 atoms, 484 k-points, 2,800-point k-mesh for the density of states): 17 s on 4 vCPUs (AMD EPYC)."]}}